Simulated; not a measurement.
{"formula": "BeCN2", "space_group": "I-4m2", "property": "large polarons", "method": {"name": "r²SCAN, by Fröhlich's model and Feynman's solution of it, from the band masses, the Born charges and the vibrations at Γ", "program": "dft", "known_error": "In our tests on six simple semiconductors and halides, the electrons' coupling lay within 20% of the value that follows from measurements in five (listed by Devreese, arXiv:cond-mat/0004497) and was half of it in CuCl (whose measured phonon we took from memory), and holes, edges of d or f bands and compounds of Pb, Bi or Po weren't tested."}, "notes": ["Masses are in electron masses, at the polar phonons' energy from each band edge, and α is the Fröhlich coupling. The model leaves out short-range forces, which can trap a carrier whatever its α.", "Here k is in the reciprocal vectors of the cell that is given.", "The remaining notes are on the crystal's structure and ground state.", "The gap in r²SCAN is typically 20 to 30% too narrow, by our tests."], "caution": "The crystal's structure or ground state is in some doubt; see the notes after the results.", "values": {"electron_frohlich_coupling": 1.45, "electron_polaron_binding_meV": 166, "electron_polaron_mass_m_e": 1.1, "hole_frohlich_coupling": 1.58, "hole_polaron_binding_meV": 180, "hole_polaron_mass_m_e": 1.3, "mean_longitudinal_polar_phonon_meV": 115}, "structure": {"cell": {"a": 2.97, "c": 8.571}, "sites": [["Be", "2a", 0, 0, 0], ["C", "2c", 0, 0.5, 0.25], ["N", "4f", 0, 0.5, 0.1076]], "relaxed_in": "r²SCAN", "starting_structure": "a calculated one from the Alexandria database"}, "ground_state": {"method": "r²SCAN", "program": "dft", "energy_above_hull_meV_per_atom": 57, "magnetic_order": "none"}, "notes_on_the_results": {"notes": ["ε∞ is 3.49 and ε₀ is 6.40, and 1/ε∞ − 1/ε₀, as a mean over directions, is 0.131. The longitudinal polar modes that screen most lie between 85 and 273 meV. One mean stands for them only roughly.", "Electrons, at the zone-boundary point k = (0.5, 0.5, 0): the conductivity mass is 0.78, and α uses ⟨√m⟩² = 0.92. Summed over the polar modes, α is 1.45, and with a mean phonon of 112 meV the length √(ħ/2mω) is 6.1 Å. The polaron is bound by 166 meV, and its mass is 1.1. With the band's anisotropy, the coupling adds to the polaron's mass, to first order, as α = 1.68 would in a round band. By direction and band, the masses run from about 0.36 to 2.6 or more, so one mass stands for them only roughly.", "Holes, at the zone-boundary point k = (0, 0, 1): the conductivity mass is 0.86, and α uses ⟨√m⟩² = 1.1, over 2 bands. Summed over the polar modes, α is 1.58, and with a mean phonon of 112 meV the length √(ħ/2mω) is 5.6 Å. That is only a few atomic spacings, so the model's values are rough. The polaron is bound by 180 meV, and its mass is 1.3. With the band's anisotropy, the coupling adds to the polaron's mass, to first order, as α = 2.38 would in a round band. The bands' mixing, which is left out, would make the polaron heavier. By direction and band, the masses run from about 0.44 to 15 or more, so one mass stands for them only roughly. Many carriers would lie further from the edge than the band was followed, so the conductivity mass and the polaron's mass are rough.", "Each band within 0.12 eV of an edge is calculated out to 0.4 Å⁻¹ from it, and interpolated smoothly between the calculated directions. The conductivity mass is from the carriers' mean squared speed in those bands, by Boltzmann's weights. Their kT is set to two fifths of the phonons' energy, so that a parabolic band's current would be carried at that energy.", "For the coupling and the range of masses, a band is taken as a parabola in each direction, which understates α and the polaron's mass where it flattens further out. Where it doesn't reach the phonons' energy, the parabola is fitted where it comes nearest to that, and is rough. In the coupling, a split-off band counts by its Boltzmann factor at 300 K, or is left out if it's over 0.04 eV away and flat in some direction. A polaron's mass is the conductivity mass times the factor that Feynman's whole solution gives for the ellipsoid that best fits its band.", "The remaining notes are on the crystal's structure and ground state.", "The crystal lies 57 meV per atom above another structure of this formula, one from our own calculations in space group Cmc2_1."]}, "run_times": {"this_property": ["r²SCAN DFPT Γ-point phonons, permittivity and Born charges with their ground state (4 atoms, 243 k-points, further k-points of its own for the field's response): 11 s on 4 vCPUs (AMD EPYC).", "r²SCAN single point with band energies, 2 runs (4 atoms, 243 k-points): 4 s (bands at 42 k-points) and 4 s (bands at 49 k-points) on 4 vCPUs (AMD EPYC).", "r²SCAN single point with band energies (4 atoms, 243 k-points, bands at 169 k-points): 5 s on 4 vCPUs (Intel Xeon).", "Together these used 96 vCPU-seconds."]}}